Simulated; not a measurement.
{"formula": "ScIrB4", "space_group": "Pbam", "property": "relaxed structure and formation energy", "method": {"name": "r²SCAN", "program": "dft", "known_error": "On alloys and other crystals with few anions or none in our tests, it missed measured formation enthalpies by 0.05 eV per atom and volumes by 1.5% on average. Its competing phases and elements may have used any of our builds. Put on one zero, their energies agreed within 0.13 meV per atom in nine of ten, but about one magnetic run in fifty ended in another state."}, "notes": ["A learned potential took the relaxation's first steps, and DFT finished it. No distortion of lower symmetry was looked for, except any that an order of spins or orbitals brings, so the crystal may be unstable against one.", "The values with spin–orbit coupling rest on a further run, with no atom moved. All the others leave it out.", "The hull is built from a list of measured and predicted phases of these elements, in the same method. Most of those were relaxed by a learned potential and then loosely by DFT, which in a few left the potential's cell as it was.", "In our tests the cohesive energies of 22 transition metals missed by 0.4 eV per atom on average, and a compound carries its elements' errors in proportion.", "The states at the Fermi level are averaged over about 0.1 eV.", "A label such as B1 counts that element's sites, in the structure's order.", "The formation energy is relative to hcp Sc (ferromagnetic in r²SCAN, unlike the real metal; the moments lower that metal by about 40 meV per Sc atom), fcc Ir and α-rhombohedral B.", "Our list of phases has no other structure of this formula, so none was compared."], "values": {"formation_energy_eV_per_atom": -0.629, "energy_above_hull_meV_per_atom": 15, "cohesive_energy_eV_per_atom": 6.61, "band_gap_eV": 0.0, "states_at_fermi_level_per_eV_per_atom": 0.22, "unenhanced_sommerfeld_coefficient_mJ_per_K2_per_mol_of_atoms": 0.51, "density_g_per_cm3": 8.12, "volume_Å3_per_atom": 9.56, "magnetic_order": "none", "formation_energy_with_spin_orbit_eV_per_atom": -0.625, "band_gap_with_spin_orbit_eV": 0.0, "states_at_fermi_level_with_spin_orbit_per_eV_per_atom": 0.22, "dimensions_of_bonding": 3, "is_polar": false, "nearest_neighbours_Å": {"B–B": 1.69, "Ir–B": 2.19, "Sc–B": 2.54}, "neighbours": {"Sc": "14 B at 2.54 to 2.71 Å, 4 Ir at 2.88 to 3.08 Å and 2 Sc at 3.45 Å", "Ir": "10 B at 2.19 to 2.40 Å, 1 Ir at 2.81 Å and 4 Sc at 2.88 to 3.08 Å", "B1": "3 B (1 at 1.69, 1 at 1.74 and 1 at 1.88 Å), 2 Ir at 2.27 Å and 4 Sc (2 at 2.64 and 2 at 2.70 Å)", "B2": "3 B (1 at 1.72 and 2 at 1.74 Å), 4 Ir (2 at 2.37 and 2 at 2.40 Å) and 2 Sc at 2.54 Å", "B3": "3 B (1 at 1.69, 1 at 1.72 and 1 at 1.85 Å), 2 Ir at 2.29 Å and 4 Sc (2 at 2.65 and 2 at 2.69 Å)", "B4": "3 B (1 at 1.69, 1 at 1.85 and 1 at 1.88 Å), 2 Ir at 2.19 Å and 4 Sc (2 at 2.65 and 2 at 2.71 Å)"}, "lowest_mixture_of_other_formulas": [{"formula": "Sc2IrB6", "space_group": "Pbam", "share_of_atoms": 0.6, "formation_energy_eV_per_atom": -0.792, "structure_is_from": "the Materials Project"}, {"formula": "ScIr3B4", "space_group": "P6_3/m", "share_of_atoms": 0.267, "formation_energy_eV_per_atom": -0.63, "structure_is_from": "the Materials Project"}, {"formula": "B", "share_of_atoms": 0.133}], "energy_above_that_mixture_meV_per_atom": 15}, "structure": {"cell": {"a": 5.853, "b": 11.358, "c": 3.451}, "sites": [["Sc", "4g", 0.1331, 0.1486, 0], ["Ir", "4g", 0.1463, 0.402, 0], ["B", "4h", 0.0232, 0.6945, 0.5], ["B", "4h", 0.1148, 0.5485, 0.5], ["B", "4h", 0.1335, 0.9711, 0.5], ["B", "4h", 0.2022, 0.8118, 0.5]], "relaxed_in": "r²SCAN", "before_relaxation": {"source": "a calculated one from the Alexandria database", "space_group": "Pbam", "cell": {"a": 5.871, "b": 11.385, "c": 3.473}, "sites": [["Sc", "4g", 0.1328, 0.1485, 0], ["Ir", "4g", 0.1464, 0.402, 0], ["B", "4h", 0.022, 0.6948, 0.5], ["B", "4h", 0.1147, 0.5487, 0.5], ["B", "4h", 0.1333, 0.9711, 0.5], ["B", "4h", 0.2018, 0.8117, 0.5]]}}, "notes_on_the_results": {"notes": ["The relaxed crystal is itself among the listed phases, one built by analogy with a form of ScCoB₄.", "No lower state came from starting with parallel or opposed spins."]}, "run_times": {"relaxation_and_ground_state": ["The learned potential PET-MAD, first guess at the structure, which DFT may not use (24 atoms): 14 s on 4 vCPUs (AMD EPYC).", "r²SCAN single point, 3 runs (24 atoms): from 15 s (162 k-points, light settings) to 19 s (48 k-points, spin-polarised) on 4 vCPUs (AMD EPYC), summing to 49 s.", "r²SCAN single point, 9 runs: from 10 s (24 atoms, 162 k-points, spin-polarised, light settings) to 24 s (48 atoms, 72 k-points, spin-polarised, light settings) on 16 vCPUs (AMD EPYC), summing to 2.4 min.", "r²SCAN relaxation (24 atoms, 180 k-points, 6 steps): 15 s on 16 vCPUs (AMD EPYC).", "r²SCAN single point with band energies (24 atoms, 216 k-points, bands at 176 k-points): 18 s on 16 vCPUs (AMD EPYC).", "r²SCAN single point with density of states (24 atoms, 135 k-points, 1,080-point k-mesh for the density of states): 13 s on 16 vCPUs (AMD EPYC).", "r²SCAN+SOC single point with density of states (24 atoms, 135 k-points, 1,080-point k-mesh for the density of states): 63 s on 16 vCPUs (AMD EPYC).", "Together these used 72 vCPU-minutes."]}}